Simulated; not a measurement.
{"material": "amorphous Hf₇₈Al₂₂ oxide", "family": "amorphous high-κ oxides", "design": {"base": "Hf", "second": "Al", "second_percent": 22, "third": null, "third_percent": 0, "fourth": null, "fourth_percent": 0, "nitrogen": 0}, "nominal_atomic_percent": {"Al": 7.61, "Hf": 26.99, "O": 65.4}, "method": "One cell of this glass, which learned potentials quenched from the melt and DFT then relaxed. One cell's values scatter about the glass's. Springs kept the hot anions from pairing. So fast a quench leaves more disorder than a real glass has, and the composition may really crystallise or unmix. VASP then calculated the cells in r²SCAN+rVV10 at one k-point, without spin. A cell counts as relaxed if no force is over 0.15 eV/Å. A learned potential proposes how the ions follow a strain or a field, and directions in which it slides are pinned. That can leave one cell's modulus a fifth too high. The moduli are Voigt's averages, an upper bound. Neighbours are counted within 1.32 times the cation's usual distance to its three nearest anions, and their means are over the cations. The mean bond length averages each kind of bond's median. The formation energy is from the elements' crystals and molecules, whose runs had their own cutoff and k-meshes, with no correction. The electrons' responses are plain r²SCAN's. The spectrum is of independent electrons on a finer mesh, with the empty bands raised by HSE06's shift. Tauc's line is fitted where α is 30,000 to 200,000 per cm, and no gap is given where it ends well below the cells' lowest transitions. The index is at 633 nm, from ε∞ in a finite field, with that spectrum's dispersion.", "check_against_measurements": {"summary": "Against measurements on dense films and bulk glasses of oxides and oxynitrides, this method's mean error, and its root-mean-square error in a change, were: density 1% low and 5% (45 cases); Young's modulus 18% low and 21% (29 cases); index 1% high and 3% (34 cases); dielectric constant κ 3% low and 37% (76 cases); Tauc gap 13% low and 23% (31 cases, and 1 with no value). Over amorphous materials of all sorts, they were 1% high and 2% for 50 bond lengths, and 1% high and 13% for 53 coordination numbers. No formation energy or thermal conductivity was compared.", "properties": {"density": {"bar": "met", "least_change_taken_as_resolved": "12%"}, "Young's modulus": {"bar": "missed, with an error in a change of 21% (23% among films), against a bar of 11% and 64% for predicting no change", "least_change_taken_as_resolved": "26%"}, "refractive index": {"bar": "missed, with an error in a change of 4.1% among films, against a bar of 3.5% and 19% for predicting no change", "least_change_taken_as_resolved": "7%"}, "dielectric constant κ": {"bar": "missed, with an error in a change of 37% (45% among films), against a bar of 15% and 90% for predicting no change", "least_change_taken_as_resolved": "57%"}, "Tauc gap": {"bar": "missed, with an error in a change of 23%, against a bar of 9% and 39% for predicting no change", "least_change_taken_as_resolved": "26%"}, "mean bond length": {"bar": "missed, with an error in a change of 2.7% among films, against a bar of 2% and 22% for predicting no change", "least_change_taken_as_resolved": "4%"}, "mean coordination number": {"bar": "missed, with an error in a change of 13% (15% among films), against a bar of 10% and 69% for predicting no change", "least_change_taken_as_resolved": "17%"}}}, "atoms_in_the_cell": {"Al": 8, "Hf": 27, "O": 66}, "density_g_per_cm3": 7.994, "youngs_modulus_gpa": 138.029, "mean_coordination": 5.943, "mean_bond_length_angstrom": 2.044, "formation_energy_ev_per_atom": -3.608, "static_dielectric_constant": 14.641, "refractive_index": 1.975, "tauc_gap_ev": 5.718, "bulk_modulus_gpa": 106.651, "shear_modulus_gpa": 53.737, "electronic_dielectric_constant": 3.799, "hse06_gap_between_levels_at_gamma_ev": 5.582, "failures": [], "structure_from_the_learned_potential": {"cubic_cell_side_angstrom": 10.832, "positions_angstrom": {"Al": [[4.789, 6.118, 0.668], [6.267, 3.627, 10.583], [8.025, 0.346, 7.308], [7.769, 4.214, 7.475], [3.818, 6.977, 8.049], [9.638, 6.729, 2.062], [5.935, 7.788, 9.592], [4.931, 3.547, 6.067]], "Hf": [[8.736, 2.261, 9.61], [7.524, 7.593, 7.15], [3.022, 0.846, 2.23], [2.327, 7.213, 2.161], [8.53, 3.916, 2.373], [1.073, 4.689, 8.535], [10.746, 1.629, 1.141], [10.309, 9.469, 6.33], [10.165, 2.607, 6.776], [5.466, 3.688, 3.131], [7.989, 8.555, 4.197], [5.163, 6.848, 4.139], [0.969, 3.075, 3.579], [5.47, 0.295, 5.018], [2.559, 5.538, 5.715], [2.886, 3.685, 0.572], [8.527, 9.603, 10.644], [2.3, 1.393, 5.955], [0.641, 8.138, 9.504], [10.294, 5.78, 5.289], [2.712, 8.747, 5.165], [5.535, 0.546, 8.941], [5.496, 9.466, 2.251], [8.457, 6.239, 10.025], [1.797, 1.194, 9.357], [3.355, 8.982, 10.419], [0.003, 9.464, 2.649]], "O": [[0.112, 6.184, 9.351], [3.722, 1.088, 8.704], [2.46, 8.048, 8.597], [8.975, 8.303, 2.465], [6.913, 9.747, 0.843], [3.745, 7.263, 6.227], [3.952, 10.367, 0.946], [9.41, 5.595, 3.469], [8.097, 0.185, 9.15], [9.032, 5.456, 0.991], [6.525, 7.804, 2.931], [4.605, 8.865, 4.229], [6.686, 3.544, 1.462], [8.293, 5.929, 7.969], [8.191, 2.325, 7.557], [9.293, 7.508, 5.74], [0.385, 7.321, 2.509], [6.561, 6.539, 10.781], [9.857, 9.717, 4.317], [5.155, 5.574, 2.44], [8.961, 2.566, 0.726], [7.255, 3.921, 3.854], [4.729, 4.441, 10.671], [9.646, 7.856, 10.807], [0.462, 2.068, 5.219], [2.855, 5.627, 1.067], [6.43, 1.99, 9.961], [1.119, 1.784, 7.577], [2.133, 1.537, 0.507], [0.939, 0.55, 2.554], [7.676, 8.186, 9.238], [9.671, 0.553, 6.697], [6.087, 4.096, 7.179], [1.067, 3.449, 1.587], [9.925, 2.601, 2.996], [6.233, 0.496, 7.053], [2.079, 3.382, 9.618], [5.66, 7.282, 7.903], [2.843, 5.494, 7.795], [1.125, 7.144, 5.698], [1.334, 10.078, 5.976], [4.001, 2.687, 1.929], [1.719, 10.101, 9.723], [5.404, 2.287, 4.874], [3.064, 6.781, 3.971], [10.233, 8.975, 8.26], [10.589, 1.358, 9.966], [2.032, 9.148, 3.247], [6.759, 7.199, 5.354], [4.792, 0.374, 3.109], [5.208, 9.469, 9.492], [6.958, 10.22, 3.965], [3.228, 3.146, 6.355], [8.017, 9.492, 6.541], [7.708, 4.175, 9.614], [2.616, 1.928, 3.978], [4.266, 7.085, 9.937], [9.885, 10.484, 1.084], [1.686, 8.21, 0.482], [0.707, 4.588, 6.585], [1.176, 4.906, 4.216], [4.555, 4.863, 4.875], [9.075, 4.283, 6.105], [10.154, 3.531, 8.649], [4.252, 7.901, 1.432], [3.686, 10.688, 5.793]]}}, "structure_relaxed_by_dft": {"cubic_cell_side_angstrom": 10.816, "positions_angstrom": {"Al": [[4.777, 6.106, 0.675], [6.256, 3.633, 10.57], [8.01, 0.353, 7.302], [7.762, 4.204, 7.438], [3.817, 6.966, 8.046], [9.629, 6.747, 2.016], [5.932, 7.767, 9.589], [4.916, 3.531, 6.065]], "Hf": [[8.716, 2.267, 9.595], [7.517, 7.582, 7.145], [3.018, 0.834, 2.231], [2.331, 7.198, 2.166], [8.512, 3.924, 2.365], [1.069, 4.663, 8.504], [10.716, 1.622, 1.139], [10.293, 9.448, 6.332], [10.145, 2.595, 6.748], [5.454, 3.671, 3.132], [7.984, 8.532, 4.191], [5.166, 6.834, 4.135], [0.965, 3.073, 3.568], [5.475, 0.278, 5.009], [2.56, 5.536, 5.707], [2.886, 3.667, 0.566], [8.527, 9.578, 10.621], [2.294, 1.383, 5.936], [0.646, 8.123, 9.506], [10.286, 5.783, 5.264], [2.72, 8.747, 5.163], [5.537, 0.536, 8.937], [5.497, 9.455, 2.25], [8.456, 6.215, 9.997], [1.777, 1.191, 9.341], [3.354, 8.975, 10.397], [0.009, 9.46, 2.656]], "O": [[0.12, 6.172, 9.31], [3.703, 1.03, 8.688], [2.467, 8.051, 8.584], [8.967, 8.316, 2.452], [6.917, 9.725, 0.839], [3.739, 7.262, 6.229], [3.954, 10.351, 0.95], [9.381, 5.625, 3.449], [8.063, 0.183, 9.139], [9.031, 5.442, 0.976], [6.524, 7.777, 2.917], [4.62, 8.854, 4.225], [6.669, 3.545, 1.463], [8.29, 5.91, 7.946], [8.167, 2.32, 7.534], [9.28, 7.507, 5.75], [0.387, 7.325, 2.517], [6.552, 6.517, 10.769], [9.842, 9.695, 4.329], [5.124, 5.561, 2.439], [8.938, 2.572, 0.722], [7.241, 3.937, 3.858], [4.715, 4.436, 10.653], [9.646, 7.821, 0.009], [0.459, 2.06, 5.199], [2.83, 5.606, 1.075], [6.399, 1.998, 9.95], [1.119, 1.811, 7.556], [2.124, 1.526, 0.505], [0.932, 0.565, 2.569], [7.68, 8.159, 9.234], [9.659, 0.548, 6.696], [6.074, 4.097, 7.167], [1.069, 3.44, 1.582], [9.904, 2.604, 2.983], [6.216, 0.493, 7.043], [2.081, 3.361, 9.594], [5.653, 7.27, 7.898], [2.833, 5.493, 7.786], [1.112, 7.151, 5.687], [1.329, 10.073, 5.978], [4.006, 2.668, 1.915], [1.694, 10.079, 9.735], [5.397, 2.277, 4.87], [3.064, 6.792, 3.982], [10.193, 8.977, 8.281], [10.562, 1.368, 9.942], [2.046, 9.158, 3.238], [6.751, 7.187, 5.351], [4.786, 0.376, 3.112], [5.222, 9.446, 9.497], [6.953, 10.195, 3.945], [3.217, 3.141, 6.351], [7.999, 9.484, 6.533], [7.694, 4.175, 9.604], [2.622, 1.938, 3.967], [4.255, 7.071, 9.93], [9.889, 10.463, 1.07], [1.692, 8.179, 0.482], [0.705, 4.593, 6.556], [1.182, 4.912, 4.194], [4.54, 4.85, 4.872], [9.064, 4.283, 6.076], [10.122, 3.531, 8.619], [4.249, 7.886, 1.435], [3.683, 10.665, 5.776]]}}, "run_times": ["melt and quench on the learned potential PET-MAD-S 1.6 (with VASP's single points, to correct its pressure), 5 runs (101 to 104 atoms): 5,111 to 7,971 s each on 4 vCPUs (AMD EPYC).", "r²SCAN+rVV10 relaxation in VASP, 6 runs (101 to 104 atoms): 282 to 773 s each on 16 vCPUs (AMD EPYC).", "r²SCAN response to a field in VASP, 4 runs (101 to 104 atoms): 739 to 1,654 s each on 16 vCPUs (AMD EPYC, Intel Xeon).", "r²SCAN+rVV10 force constants in VASP, 4 runs (101 to 104 atoms): 482 to 807 s each on 16 vCPUs (AMD EPYC, Intel Xeon).", "r²SCAN+rVV10 elastic constants in VASP, 6 runs (101 to 104 atoms): 769 to 1,185 s each on 16 vCPUs (AMD EPYC, Intel Xeon).", "HSE06 levels in VASP, 4 runs (101 to 104 atoms): 216 to 377 s each on 16 vCPUs (AMD EPYC, Intel Xeon).", "r²SCAN optical spectrum in VASP, 4 runs (101 to 104 atoms): 528 to 768 s each on 16 vCPUs (AMD EPYC, Intel Xeon).", "melt and quench on the learned potential PET-MAD-S 1.6 (104 atoms): 3,238 s on 4 vCPUs (Intel Xeon)."]}